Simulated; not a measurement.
{"formula": "YTiO3", "space_group": "Pnma", "property": "the optical frequencies, with the atoms that move in each", "method": {"name": "lattice dynamics at Γ, starting from the crystal as relaxed in B3LYP", "program": "our DFT code", "run_in": "B3LYP", "as_run": ["Our DFT code calculated the vibrations at Γ by perturbation theory in B3LYP, for the relaxed crystal, in its magnetic order. The force constants come from a coarser k-mesh than usual, on which soft polar vibrations come out too soft."], "in_general": "The harmonic frequencies at the zone centre of the primitive cell are calculated in the ground state's own method and magnetic order, for a metal or an insulator. They leave out the longitudinal shift, anharmonicity and the rest of the zone, so they can't show that a crystal is stable. Against 15 or more crystals' measurements, r²SCAN's and HSE06's highest frequency was typically 2 or 3% off, more if soft. Our DFT code gives the force constants, or VASP the forces on displaced atoms, from which our own scripts take them. The scripts impose the crystal's symmetry and the acoustic sum rule, and find the modes."}, "notes": ["Our DFT code calculated the vibrations at Γ by perturbation theory in B3LYP, for the relaxed crystal, in its magnetic order. The force constants come from a coarser k-mesh than usual, on which soft polar vibrations come out too soft."], "structure": {"cell": {"a": 5.727, "b": 7.693, "c": 5.371}, "sites": [["Y", "4c", 0.0734, 0.25, 0.479], ["Ti", "4a", 0, 0, 0], ["O", "4c", 0.4549, 0.25, 0.6247], ["O", "8d", 0.1886, 0.559, 0.693]], "relaxed_in": "B3LYP", "starting_structure": "a measured one from the Crystallography Open Database"}, "values": {"lowest_optical_vibration_at_Γ_in_cm⁻¹": 105, "highest_vibration_at_Γ_without_the_longitudinal_shift_in_cm⁻¹": 651}, "notes_on_the_results": {"notes": ["Optical vibrations at Γ in cm⁻¹, each with the element that has the largest share of its kinetic energy: 105 (74% Y), 112 (77% Y), 127 (82% Y), 130 (72% Y), 139 (92% Y), 143 (73% Y), 144 (94% Y), 145 (56% O), 153 (84% Y), 170 (46% O), 197 (43% Y), 198 (74% Ti), 202 (98% O), 213 (95% Y), 218 (96% O), 226 (44% Y), 228 (92% Ti), 257 (57% Ti), 258 (89% O), 270 (56% O), 279 (90% O), 292 (74% Ti), 302 (96% O), 304 (94% O), 311 (78% O), 311 (86% O), 313 (66% Ti), 313 (93% O), 329 (57% O), 338 (92% Ti), 340 (60% Ti), 348 (49% O), 352 (75% O), 359 (75% O), 364 (45% Ti), 366 (50% O), 403 (56% Ti), 411 (98% O), 414 (56% O), 429 (97% O), 442 (100% O), 448 (64% O), 454 (92% O), 458 (93% O), 468 (92% O), 478 (99% O), 495 (96% O), 500 (98% O), 502 (100% O), 503 (93% O), 506 (99% O), 526 (100% O), 532 (88% O), 551 (77% O), 626 (95% O), 627 (100% O), 651 (100% O). In a polar crystal these are the transverse frequencies.", "Each element's frequency in cm⁻¹, if one of its atoms moved in every primitive cell, all in step, with the other atoms held, as a root mean square over sites and directions: Y 187, Ti 311 and O 412. The root mean square of all the frequencies at Γ, with the three acoustic ones as zero, is 358 cm⁻¹."]}, "run_times": {"this_calculation": ["Our DFT code, B3LYP DFPT Γ-point phonons with their ground state (20 atoms, 3×3×3 k-mesh, spin-polarised): 30 min on 32 vCPUs (AMD EPYC)."]}}